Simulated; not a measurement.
{"material": "amorphous SiO₂/largely crystalline HfO₂ with an oxide layer of 75% Al and 25% Ge", "family": "dipole layers between amorphous silica and largely crystalline hafnia", "design": {"dopant": "Ge", "codopant": "Al", "share": 75}, "added_cations_1e14_per_cm2": {"Al": 5.44, "Ge": 1.81}, "method": "Learned potentials made this structure. NEP89 quenched the two films, and PET-MAD relaxed them, and then, with every mass set to 25 u, melted the middle of the stack at 5000 K, held it at 3200 K for 4.5 ps, cooled it to 1400 K in 9 ps and then to 100 K, and relaxed it. r²SCAN at 500 eV (PAW, Γ point, dipole correction) then relaxed it for up to 12 steps, towards 0.12 eV/Å. Atoms tagged 0 stayed where the potentials put them, and those tagged 2 moved as one body. The undoped stacks' and crystalline oxides' values were calculated beforehand in the DFT code, with the same PAW files. A threshold shift is the vacuum step of a blank, which is the same stack with a layer of HfO₂, less this stack's.", "check_against_measurements": "This method missed its check: for six elements, differences between mean shifts were 0.32 V off, where 0.25 was allowed and predicting no change gives 0.44. That supports a large change's direction, and not its size. The other quantities are unchecked. Measured with Al alone, in other stacks: +40 mV for each 10¹⁴/cm² (Suarez-Segovia et al., IEEE Electron Device Letters), and +0.12 V for 0.56 nm of its oxide (Zheng et al., IEEE Transactions on Electron Devices, 2022). No measured shift was compared for Ge.", "limits": "There is no silicon channel, gate metal or fixed charge, and the layer was put at the interface by hand. The potentials have no explicit long-range electrostatics. PET-MAD's energies favour large dipoles more than r²SCAN's do, so it probably exaggerates differences between layers. The slab's free faces can set its gap. The melt's height is fixed by an assumed volume for each oxide, which the added thickness mostly repeats.", "note": "This is one small glass. Its step scatters from glass to glass by 0.6 to 1.2 V, depending on the layer, so only the mean of many is a prediction. A state's shares are as the DFT code divides it among the atoms, and another division would give other shares.", "zero_of_the_shifts": "The blank only adds HfO₂ to HfO₂, which should shift nothing, yet its vacuum step lies 0.26 ± 0.05 V from that of the stack with no layer, for an unknown cause. So the zero of these shifts is unsure by about that much, and those from the blank were mostly more negative than the measured ones.", "threshold_shift_of_all_cells_V": {"mean": 0.224, "standard_error": 0.083, "cells": 125, "mean_from_the_stack_with_no_layer": 0.476}, "r2SCAN": {"vacuum_step_hafnia_less_silica_eV": -1.979, "slab_gap_eV": 4.305, "highest_filled_state_shares": {"O": 0.96, "Si": 0.0, "Hf": 0.04, "Al": 0.0, "Ge": 0.0}, "lowest_empty_state_shares": {"O": 0.39, "Si": 0.0, "Hf": 0.58, "Al": 0.02, "Ge": 0.0}, "threshold_shift_V": 0.155, "largest_force_left_eV_per_angstrom": 0.117, "dopants": {"Al": {"effective_coordination_number": 3.75, "oxygen_bond_angstrom": 1.752, "share_of_its_oxygens_on_Si": 0.3, "share_of_its_oxygens_on_Hf": 0.6}, "Ge": {"effective_coordination_number": 3.98, "oxygen_bond_angstrom": 1.747, "share_of_its_oxygens_on_Si": 0.5, "share_of_its_oxygens_on_Hf": 0.25}}, "Si_O_Si_bridges": 43, "oxygens_on_one_Si": 10, "O_O_bonds": 0}, "structure_from_the_learned_potentials": {"cell_angstrom": [10.5, 10.5, 29.0], "elements": "O Si O O O O O O Si Si O O O Si O O O Si O O Si O O O Si Si O Si Si Si Si O O O O O O Si Si O Si O Si O O O O O Si Si O O O Si O O O Si O O Si O Si O O Si Si O O O O O Hf O O O Hf O O O O O O O O O Hf O Hf O O O O O O O Hf O O O O O Hf O Hf O O O Hf O Hf Hf Hf O O O Hf O Hf Hf O O O Hf Hf O Hf O Hf O O Hf O O O Hf O Hf Hf Hf O Hf O O O O Al Al Ge O O Ge O O O O O O Al Al O Al Al O O", "tags": "110000110001111101010001101100011000100010010101110001001001010101101000212111222211222212122122111221111212222212121111211221222122111112122111111111111111111111111", "positions_angstrom": [[1.107, 3.207, 12.989], [0.839, 1.062, 9.602], [7.84, 9.416, 5.929], [8.157, 5.403, 7.719], [1.144, 0.239, 6.176], [3.814, 4.537, 5.917], [7.184, 8.972, 10.349], [6.709, 0.909, 9.986], [5.002, 1.686, 6.452], [2.759, 5.348, 6.879], [5.724, 2.92, 5.706], [5.274, 1.453, 12.782], [4.562, 9.757, 10.215], [4.118, 0.62, 13.582], [8.303, 6.906, 11.288], [3.782, 3.576, 12.431], [7.448, 3.324, 9.227], [9.43, 5.783, 11.437], [1.737, 1.59, 8.298], [3.42, 10.088, 12.535], [8.158, 5.497, 6.091], [0.932, 2.723, 5.978], [3.029, 6.828, 6.298], [9.318, 4.853, 10.12], [0.899, 7.944, 11.453], [9.995, 9.21, 8.982], [10.256, 8.659, 10.487], [0.062, 2.018, 12.483], [6.322, 9.556, 6.495], [4.019, 7.942, 6.914], [8.679, 4.283, 8.769], [5.09, 5.78, 10.332], [0.442, 6.381, 11.459], [1.177, 5.092, 6.778], [6.14, 9.698, 8.113], [0.122, 8.522, 5.933], [9.005, 2.378, 12.839], [4.744, 5.787, 8.776], [5.435, 4.437, 6.16], [9.903, 0.354, 9.031], [2.632, 3.175, 13.494], [5.652, 0.36, 5.835], [0.051, 3.935, 6.556], [6.486, 3.808, 12.479], [9.838, 3.474, 7.951], [5.146, 2.862, 10.421], [8.956, 8.503, 7.969], [1.995, 0.177, 10.363], [3.125, 9.701, 10.971], [6.212, 2.298, 9.345], [4.578, 7.365, 8.35], [5.369, 8.294, 6.082], [9.338, 4.465, 5.602], [7.44, 8.182, 11.732], [8.583, 6.984, 5.691], [2.973, 9.179, 6.823], [0.291, 1.981, 10.842], [1.333, 9.26, 6.78], [5.412, 1.902, 7.997], [0.408, 0.687, 13.301], [9.041, 8.372, 6.347], [6.004, 7.726, 12.268], [1.845, 1.586, 6.678], [8.268, 9.136, 12.765], [5.596, 4.886, 7.722], [5.213, 2.907, 12.029], [6.1, 9.942, 9.692], [3.397, 1.702, 6.269], [0.916, 8.484, 12.941], [3.217, 5.222, 8.462], [0.969, 8.95, 8.337], [6.674, 5.241, 5.462], [6.43, 7.742, 23.112], [8.171, 9.554, 19.968], [10.386, 6.004, 23.485], [3.496, 9.594, 19.867], [0.963, 7.859, 16.515], [0.676, 0.34, 18.306], [2.328, 9.5, 23.533], [5.133, 9.491, 23.482], [2.647, 4.244, 21.709], [10.427, 4.255, 21.522], [7.327, 8.984, 17.396], [8.376, 5.907, 19.684], [2.329, 5.994, 23.526], [7.902, 0.745, 21.721], [6.428, 0.743, 23.109], [7.574, 9.496, 23.538], [2.299, 4.25, 19.503], [10.433, 0.747, 21.525], [7.074, 8.003, 14.938], [10.379, 2.507, 23.476], [2.652, 0.745, 21.717], [0.08, 5.948, 16.051], [5.183, 7.737, 21.524], [7.905, 7.75, 21.728], [6.04, 7.599, 16.527], [8.69, 2.418, 19.917], [6.148, 2.519, 19.729], [5.176, 4.241, 21.516], [2.322, 2.499, 23.527], [0.532, 2.942, 16.542], [7.356, 0.877, 19.565], [0.892, 5.089, 18.37], [4.764, 2.403, 18.174], [10.435, 7.761, 21.533], [7.553, 3.889, 15.004], [7.899, 4.251, 21.716], [3.767, 5.994, 21.999], [7.57, 2.496, 23.527], [9.017, 6.0, 22.012], [1.179, 4.248, 23.105], [9.486, 5.702, 17.665], [5.182, 0.738, 21.521], [3.406, 5.973, 19.83], [5.132, 5.987, 23.477], [7.838, 7.866, 19.038], [5.855, 7.343, 18.697], [3.789, 7.832, 18.975], [1.639, 4.555, 16.428], [5.128, 2.495, 23.474], [6.095, 3.871, 17.629], [2.828, 4.24, 14.747], [1.185, 7.75, 23.115], [1.179, 0.748, 23.11], [5.239, 5.809, 15.68], [3.768, 9.495, 22.004], [7.575, 5.992, 23.536], [9.012, 2.5, 22.002], [1.11, 2.542, 19.504], [10.384, 9.508, 23.496], [3.763, 2.495, 21.998], [8.789, 3.819, 17.947], [2.985, 1.704, 14.062], [8.511, 0.936, 17.882], [10.183, 2.094, 18.118], [3.354, 0.863, 17.594], [6.425, 4.244, 23.104], [2.239, 0.722, 19.345], [9.021, 9.5, 22.016], [2.653, 7.747, 21.72], [7.437, 4.045, 19.367], [2.484, 6.524, 15.888], [2.002, 7.997, 18.132], [7.54, 6.087, 16.986], [4.329, 8.626, 17.03], [0.763, 9.72, 14.114], [6.63, 4.757, 16.171], [8.033, 3.738, 13.342], [9.66, 7.654, 18.001], [3.184, 3.884, 17.695], [8.272, 9.19, 14.505], [1.916, 9.474, 15.552], [3.802, 6.308, 13.13], [7.732, 0.212, 15.154], [2.459, 8.196, 10.902], [3.564, 2.45, 19.828], [9.947, 8.974, 15.152], [3.689, 5.882, 14.752], [4.836, 6.576, 11.84], [9.085, 5.039, 12.836], [7.352, 0.155, 16.813], [3.48, 10.041, 16.297], [6.033, 0.813, 17.848], [4.551, 10.437, 14.97]]}, "structure_after_r2SCAN": {"cell_angstrom": [10.5, 10.5, 29.0], "elements": "O Si O O O O O O Si Si O O O Si O O O Si O O Si O O O Si Si O Si Si Si Si O O O O O O Si Si O Si O Si O O O O O Si Si O O O Si O O O Si O O Si O Si O O Si Si O O O O O Hf O O O Hf O O O O O O O O O Hf O Hf O O O O O O O Hf O O O O O Hf O Hf O O O Hf O Hf Hf Hf O O O Hf O Hf Hf O O O Hf Hf O Hf O Hf O O Hf O O O Hf O Hf Hf Hf O Hf O O O O Al Al Ge O O Ge O O O O O O Al Al O Al Al O O", "tags": "110000110001111101010001101100011000100010010101110001001001010101101000212111222211222212122122111221111212222212121111211221222122111112122111111111111111111111111", "positions_angstrom": [[0.989, 3.285, 12.871], [0.812, 1.094, 9.575], [7.84, 9.416, 5.929], [8.157, 5.403, 7.719], [1.144, 0.239, 6.176], [3.814, 4.537, 5.917], [7.109, 8.954, 10.297], [6.671, 0.92, 10.012], [5.002, 1.686, 6.452], [2.759, 5.348, 6.879], [5.724, 2.92, 5.706], [5.198, 1.555, 12.75], [4.501, 9.789, 10.155], [4.037, 0.697, 13.504], [8.256, 6.896, 11.199], [3.686, 3.641, 12.322], [7.448, 3.324, 9.227], [9.4, 5.802, 11.413], [1.737, 1.59, 8.298], [3.405, 10.113, 12.484], [8.158, 5.497, 6.091], [0.932, 2.723, 5.978], [3.029, 6.828, 6.298], [9.329, 4.839, 10.122], [0.874, 7.949, 11.435], [9.995, 9.21, 8.982], [10.23, 8.649, 10.477], [-0.056, 2.101, 12.362], [6.322, 9.556, 6.495], [4.019, 7.942, 6.914], [8.679, 4.283, 8.769], [5.084, 5.771, 10.327], [0.414, 6.388, 11.483], [1.177, 5.092, 6.778], [6.14, 9.698, 8.113], [0.122, 8.522, 5.933], [8.889, 2.457, 12.724], [4.744, 5.787, 8.776], [5.435, 4.437, 6.16], [9.903, 0.354, 9.031], [2.516, 3.234, 13.357], [5.652, 0.36, 5.835], [0.051, 3.935, 6.556], [6.389, 3.908, 12.378], [9.838, 3.474, 7.951], [5.087, 2.886, 10.349], [8.956, 8.503, 7.969], [1.934, 0.218, 10.386], [3.078, 9.726, 10.93], [6.205, 2.307, 9.335], [4.578, 7.365, 8.35], [5.369, 8.294, 6.082], [9.338, 4.465, 5.602], [7.377, 8.153, 11.655], [8.583, 6.984, 5.691], [2.973, 9.179, 6.823], [0.227, 2.07, 10.744], [1.333, 9.26, 6.78], [5.412, 1.902, 7.997], [0.281, 0.764, 13.163], [9.041, 8.372, 6.347], [5.95, 7.712, 12.225], [1.845, 1.586, 6.678], [8.213, 9.131, 12.651], [5.596, 4.886, 7.722], [5.13, 2.982, 11.947], [6.053, 9.966, 9.674], [3.397, 1.702, 6.269], [0.861, 8.532, 12.908], [3.217, 5.222, 8.462], [0.969, 8.95, 8.337], [6.674, 5.241, 5.462], [6.005, 7.826, 22.845], [7.879, 9.663, 19.704], [9.962, 6.087, 23.218], [3.122, 9.682, 19.618], [0.701, 7.946, 16.313], [0.331, 0.421, 18.022], [1.904, 9.584, 23.265], [4.708, 9.575, 23.214], [2.222, 4.328, 21.441], [10.003, 4.339, 21.255], [6.992, 9.104, 17.202], [8.054, 5.981, 19.464], [1.904, 6.078, 23.259], [7.478, 0.829, 21.454], [6.004, 0.827, 22.841], [7.15, 9.58, 23.271], [1.953, 4.326, 19.24], [10.009, 0.83, 21.258], [6.88, 8.078, 14.8], [9.954, 2.591, 23.209], [2.228, 0.828, 21.45], [-0.214, 6.037, 15.808], [4.759, 7.82, 21.256], [7.481, 7.833, 21.46], [5.753, 7.68, 16.331], [8.337, 2.497, 19.65], [5.806, 2.607, 19.488], [4.751, 4.325, 21.249], [1.898, 2.583, 23.26], [0.211, 3.033, 16.26], [7.014, 0.962, 19.281], [0.569, 5.169, 18.111], [4.424, 2.504, 17.945], [10.011, 7.844, 21.265], [7.375, 3.959, 14.891], [7.475, 4.334, 21.448], [3.342, 6.078, 21.732], [7.145, 2.58, 23.26], [8.593, 6.083, 21.744], [0.754, 4.332, 22.838], [9.193, 5.792, 17.412], [4.757, 0.822, 21.254], [3.061, 6.038, 19.578], [4.707, 6.071, 23.21], [7.554, 7.955, 18.809], [5.568, 7.411, 18.492], [3.493, 7.905, 18.782], [1.329, 4.635, 16.169], [4.703, 2.578, 23.207], [5.77, 3.971, 17.398], [2.659, 4.304, 14.599], [0.76, 7.833, 22.848], [0.755, 0.832, 22.843], [4.987, 5.892, 15.468], [3.344, 9.579, 21.737], [7.15, 6.076, 23.269], [8.588, 2.584, 21.735], [0.746, 2.627, 19.216], [9.96, 9.591, 23.229], [3.338, 2.579, 21.73], [8.469, 3.919, 17.701], [2.868, 1.767, 13.934], [8.158, 1.047, 17.602], [9.84, 2.178, 17.82], [3.03, 0.955, 17.388], [6.0, 4.328, 22.837], [1.87, 0.809, 19.094], [8.597, 9.584, 21.749], [2.229, 7.831, 21.453], [7.101, 4.14, 19.104], [2.202, 6.597, 15.676], [1.702, 8.042, 17.949], [7.233, 6.183, 16.799], [4.035, 8.684, 16.859], [0.585, 9.81, 13.994], [6.364, 4.846, 15.968], [7.921, 3.811, 13.249], [9.356, 7.735, 17.776], [2.856, 3.958, 17.455], [8.079, 9.26, 14.37], [1.709, 9.576, 15.416], [3.61, 6.416, 12.974], [7.492, 0.299, 14.919], [2.425, 8.217, 10.872], [3.199, 2.532, 19.584], [9.746, 9.084, 15.018], [3.433, 5.97, 14.578], [4.736, 6.632, 11.762], [9.016, 5.101, 12.83], [6.994, 0.254, 16.545], [3.248, 10.128, 16.148], [5.686, 0.916, 17.583], [4.431, 10.538, 14.918]]}, "run_times": ["melt and quench of 2 cells with the learned potential PET-MAD, 64 runs (165 atoms): 2,256 to 6,742 s each on 4 vCPUs (AMD EPYC, Intel Xeon).", "r²SCAN relaxation, 128 runs (165 atoms): 96 to 715 s each on 16 vCPUs (AMD EPYC, Intel Xeon).", "HSE06 single point, 4 runs (165 atoms): 383 to 537 s each on 16 vCPUs (AMD EPYC)."]}